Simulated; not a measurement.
{"formula": "La5Ni2Sb", "space_group": "I4/mcm", "property": "relaxed structure and formation energy", "method": {"name": "r²SCAN", "program": "dft", "known_error": "On magnetic metals in our tests, it missed measured formation enthalpies by 0.08 eV per atom and volumes by 2% on average. Its competing phases and elements may have used any of our builds. Put on one zero, their energies agreed within 0.13 meV per atom in nine of ten, but about one magnetic run in fifty ended in another state."}, "notes": ["A learned potential took the relaxation's first steps, and DFT finished it. No distortion of lower symmetry was looked for, except any that an order of spins or orbitals brings, so the crystal may be unstable against one.", "The values with spin–orbit coupling rest on a further run, with no atom moved and the spins started along c. All the others leave it out.", "The hull is built from a list of measured and predicted phases of these elements, in the same method. Most of those were relaxed by a learned potential and then loosely by DFT, which in a few left the potential's cell as it was.", "In our tests the cohesive energies of 22 transition metals missed by 0.4 eV per atom on average, and a compound carries its elements' errors in proportion.", "The states at the Fermi level are averaged over about 0.1 eV.", "A label such as La1 counts that element's sites, in the structure's order.", "The formation energy is relative to double hcp La, ferromagnetic fcc Ni and rhombohedral Sb.", "Our list of phases has no other structure of this formula, so none was compared."], "caution": "Some of these results are doubtful; see the notes after them.", "structure": {"cell": {"a": 8.133, "c": 13.724}, "sites": [["La", "4c", 0, 0, 0], ["La", "16l", 0.1545, 0.6545, 0.1358], ["Ni", "8h", 0.366, 0.866, 0], ["Sb", "4a", 0, 0, 0.25]], "relaxed_in": "r²SCAN", "before_relaxation": {"source": "a calculated one from the Alexandria database", "space_group": "I4/mcm", "cell": {"a": 8.128, "c": 13.702}, "sites": [["La", "4c", 0, 0, 0], ["La", "16l", 0.157, 0.657, 0.1369], ["Ni", "8h", 0.3728, 0.8728, 0], ["Sb", "4a", 0, 0, 0.25]]}}, "values": {"formation_energy_eV_per_atom": -0.515, "energy_above_hull_meV_per_atom": 43, "cohesive_energy_eV_per_atom": 4.45, "band_gap_eV": 0.0, "states_at_fermi_level_per_eV_per_atom": 0.89, "unenhanced_sommerfeld_coefficient_mJ_per_K2_per_mol_of_atoms": 2.1, "density_g_per_cm3": 6.83, "volume_Å3_per_atom": 28.37, "magnetic_order": "ferromagnetic", "kind_of_order_is_decided_in_this_method": true, "net_moment_μB_per_formula_unit": 0.68, "formation_energy_with_spin_orbit_eV_per_atom": -0.517, "band_gap_with_spin_orbit_eV": 0.0, "states_at_fermi_level_with_spin_orbit_per_eV_per_atom": 0.9, "dimensions_of_bonding": 3, "is_polar": false, "nearest_neighbours_Å": {"La–Ni": 3.0, "La–Sb": 3.43}, "neighbours": {"La1": "4 Ni at 3.17 Å, 2 Sb at 3.43 Å and 8 La at 3.60 Å", "La2": "3 Ni (2 at 3.00 and 1 at 3.06 Å), 2 Sb at 3.45 Å and 7 La at 3.55 to 4.02 Å", "Ni": "8 La (4 at 3.00, 2 at 3.06 and 2 at 3.17 Å) and 1 Ni at 3.08 Å", "Sb": "10 La (2 at 3.43 and 8 at 3.45 Å)"}, "lowest_mixture_of_other_formulas": [{"formula": "La5NiSb2", "space_group": "Pnma", "share_of_atoms": 0.5, "formation_energy_eV_per_atom": -0.891, "structure_is_by_analogy": true}, {"formula": "La7Ni3", "space_group": "P6_3mc", "share_of_atoms": 0.312, "formation_energy_eV_per_atom": -0.2, "structure_is_from": "the Materials Project"}, {"formula": "LaNi", "space_group": "Cmcm", "share_of_atoms": 0.188, "formation_energy_eV_per_atom": -0.264, "structure_is_from": "the Materials Project"}], "energy_above_that_mixture_meV_per_atom": 43}, "notes_on_the_results": {"notes": ["The relaxed crystal is itself among the listed phases, one built by analogy with a form of Y₅Ni₂Sb.", "DFT often gives a metal weak moments that the real one lacks, so this one's may not be real."]}, "run_times": {"relaxation_and_ground_state": ["The learned potential PET-OMat, first guess at the structure, which DFT may not use (16 atoms): 9 s on 4 vCPUs (AMD EPYC).", "r²SCAN single point, 7 runs (16 atoms): from 24 s (75 k-points, light settings) to 74 s (75 k-points, spin-polarised, light settings) on 4 vCPUs (Intel Xeon), summing to 6.4 min.", "r²SCAN single point, 4 runs (16 atoms, spin-polarised): from 42 s to 77 s (both of those: 75 k-points, light settings) on 16 vCPUs, summing to 3.9 min.", "r²SCAN relaxation (16 atoms, 5×5×5 k-mesh, spin-polarised, 6 steps): 58 s on 16 vCPUs (Intel Xeon).", "r²SCAN single point with band energies (16 atoms, 200 k-points, bands at 59 k-points, spin-polarised): 88 s on 16 vCPUs (Intel Xeon).", "r²SCAN single point with density of states (16 atoms, 75 k-points, 600-point k-mesh for the density of states, spin-polarised): 29 s on 16 vCPUs (AMD EPYC).", "r²SCAN+SOC single point with density of states (16 atoms, 75 k-points, 600-point k-mesh for the density of states): 2.7 min on 16 vCPUs (Intel Xeon).", "Together these used 3.0 vCPU-hours."]}}